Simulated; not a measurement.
{"formula": "CsKLiH3", "space_group": "P2_1/m", "property": "orbital make-up of the electronic states", "method": {"name": "r²SCAN, with Löwdin's projections of the states", "program": "our DFT code", "known_error": "In our tests on 61 crystals, our DFT code and VASP agreed within 0.05 eV on a centre and 1 point on a share nine times in ten, but another choice of orbitals often changes a share by 10 to 60% of itself, and typically moves a centre by 0.1 eV, or by 0.3 for an early metal's d and 0.7 for a metal's p."}, "notes": ["Our DFT code projects the states on free atoms' orbitals, made orthogonal by Löwdin's method, and our own script averages over energy, so counts and shares are approximate.", "A shell's centre is the mean energy of the middle 80% of its filled states, over all its element's atoms, and its marks are the means around their 10% and 90% points. Its count includes its share of the bonds, so a formally empty shell has one too.", "Energies are from the valence-band top, and states are counted down to −12 eV, or −17 for Cs 5p and K 3p. A shell may have gaps between its marks, so its centre is a mean and needn't be a level. Weight in a distant band can pull a mark far out, and the centre too.", "The shares of the highest filled and the lowest empty state are means over any states that are degenerate with them. Those within 0.3 eV can differ, since a flatter band nearby can outweigh that state.", "The empty d shell of Cs isn't projected on, so the other atoms' shares take in part of that weight.", "These states are calculated without spin–orbit coupling, which would split Cs 5p.", "The remaining notes are on the crystal's structure and ground state.", "The gap in r²SCAN is typically 20 to 30% too narrow, by our tests."], "caution": "Some of these results are doubtful; see the notes after them.", "values": {"filled_shells": {"Cs 5p": {"electrons_per_atom": 6.0, "centre_eV": -8.26, "lower_mark_eV": -8.7, "upper_mark_eV": -7.9}, "K 3p": {"electrons_per_atom": 6.0, "centre_eV": -12.95, "lower_mark_eV": -13.1, "upper_mark_eV": -12.9}, "H 1s": {"electrons_per_atom": 1.6, "centre_eV": -0.87, "lower_mark_eV": -2.2, "upper_mark_eV": -0.1}}, "shares_within_0.3_eV_of_the_valence_band_top_percent": {"H 1s": 87, "the rest": 13}, "shares_within_0.3_eV_of_the_conduction_band_bottom_percent": {"H 1s": 8, "the rest": 92}, "shares_of_the_highest_filled_state_percent": {"H 1s": 89, "the rest": 11}, "shares_of_the_lowest_empty_state_percent": {"H 1s": 6, "the rest": 94}}, "structure": {"cell": {"a": 8.467, "b": 3.915, "c": 8.763, "beta": 102.99}, "sites": [["Cs", "2e", 0.2143, 0.25, 0.1841], ["K", "2e", 0.1658, 0.25, 0.6482], ["Li", "2e", 0.6035, 0.25, 0.0768], ["H", "2e", 0.4704, 0.25, 0.8753], ["H", "2e", 0.8242, 0.25, 0.1145], ["H", "2e", 0.834, 0.25, 0.566]], "relaxed_in": "r²SCAN", "starting_structure": "a calculated one from the Alexandria database"}, "ground_state": {"method": "r²SCAN", "program": "our DFT code", "energy_above_hull_meV_per_atom": 55, "magnetic_order": "none"}, "notes_on_the_results": {"notes": ["The highest energy at which Cs 5p holds most of the states is −7.68 eV, and the next band begins 4.75 eV above that. The highest energy at which K 3p holds most of the states is −12.83 eV, and the next band begins 3.90 eV above that.", "The rest of the states lies in shells that aren't named, such as most elements' outer s, or in no orbital, as between the atoms. At the conduction-band bottom it is so large that the named shells are a poor description. Most metals' empty p shells aren't projected on, so their neighbours' counts and shares take in part of that weight."]}, "run_times": {"this_property": ["Our DFT code, r²SCAN single point with density of states (12 atoms, 63 k-points, 686-point k-mesh for the density of states): 25 s on 16 vCPUs (Intel Xeon)."]}}